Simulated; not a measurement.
{"material": "amorphous Si₀.₉Dy₀.₁O₁.₉₅ on monolayer WS₂", "family": "amorphous insulators on monolayer channels", "design": {"channel": "WS2", "host": "Si", "guest": "Dy", "share": 0.1, "nitrogen": 0}, "what": "one periodic stack of amorphous Si₀.₉Dy₀.₁O₁.₉₅ and monolayer WS₂, with two interfaces", "formula": "Dy4W12H8O86S24Si38", "method": "A stack is periodic, with one perfect trigonal prismatic sheet of 12 formula units between the two faces of a film of the insulator. The film was melted and quenched alone by the learned potential PET-MAD, with every mass set to 25 u, and four hydrogens on each face, which extra anions balance (two H₂O in an oxide). Restraints kept it within 21 Å, the anions apart, and each hydrogen on an anion near its face. That potential, with D3's dispersion, laid the sheet on the film and set the stack's height. Then r²SCAN+rVV10 relaxed its atoms for up to about eight steps at Γ, and r²SCAN at one other k-point lined up the sheet and the film's middle by the potentials at their atoms. The insulator's edges are medians over 6 cells of the glass alone, which PET-MAD quenched and r²SCAN relaxed. They are from PBE0 with 1/ε∞ of exact exchange, in one snapshot of PET-MAD's zero-point and 300 K vibrations. The sheet is cut from the 2H crystal, as r²SCAN+rVV10 relaxes that. Its edges are the free sheet's in HSE06, each moved as spin–orbit coupling moves r²SCAN's. The code is our DFT code, but for the crystal, the spin–orbit shifts and the glass's ε∞, which are VASP's.", "check_against_measurements": {"summary": "This method failed its check, against 20 barriers for holes by photoemission on MoS₂ and WS₂ of one or more layers. A change of insulator was 1.31 eV off (root mean square), where 0.5 was allowed and predicting no change gives 1.28. The values were 1.0 eV off, and the worst, one each of TiO₂ and ZnO, 2.5 eV. Three changes of channel on silica were 0.95 eV off, against 0.57. Six conduction edges by internal photoemission were from 0.4 eV too low to 1.4 eV too high. These figures are from before hydrogen was tethered to the anions in the melt. The channel's gap, which the barrier for electrons subtracts, is unchecked, as are the density, the permittivity and the bonds.", "properties": {}}, "known_limit": "Where our DFT code holds a lanthanide's 4f shell in the core, it uses pslibrary's PAW files with an added f projector. That projector was set by agreement with VASP, so a repeat in VASP isn't wholly independent.", "caveats": ["The barriers rest on the dipoles of the film's faces, which the potential and the assumed amount of hydrogen set, and the standard errors leave that out. The potential feels no long-range field, and nothing keeps a film unpolarised. So a stack's barriers are for the film's middle, between faces whose own can differ by 2 eV. An insulator that is grown on a sheet may meet it quite differently, and its screening of the sheet's gap isn't included.", "A stack has a gap if r²SCAN gives it over 0.3 eV at its one k-point. The others are averaged in, and the mean is unsound if they are the majority.", "The learned potential treated Dy as Y. DFT has Dy with its 4f shell in the core, so the edges leave out any 4f levels.", "By our own rule, a cell is partly crystallised if its cations' strongest Bragg peak is over half a perfect crystal's. Glassy ones have 0.15 to 0.4 of it, and some lie between.", "The hybrid's gaps of these glasses can miss those of real films by about 2 eV either way. Silica's is 9.9 eV against a measured 8.9 (Afanas'ev and Stesmans, 2000).", "The quick quench leaves defects in some films, such as molecules of water, or silicon with under four anions."], "against_photoemission": "This very pair wasn't compared. In the check's SiO₂ on monolayer WS₂, the barrier for holes is 0.97 eV above one group's measured value. In the check's SiO₂ on multilayer WS₂, the insulator's conduction edge over the channel's valence edge is 0.59 eV above one group's measured value, and the barrier for holes is 0.85 eV above one group's measured value. This design may miss by another amount.", "this_stack": {"electron_barrier_ev": 2.609, "hole_barrier_ev": 4.17, "r2scan_gap_at_one_k_point_ev": 2.498}, "mean_of_all_stacks": {"electron_barrier_ev": 2.61, "hole_barrier_ev": 4.168, "percent_with_a_gap": 100.0}, "partly_crystallised": false, "strongest_bragg_peak_of_the_cations": 0.187, "closest_pair_across_without_hydrogen": {"atoms": "S–O", "angstrom": 3.06}, "hydrogens_on_no_anion": 0, "oxygens_with_two_or_more_hydrogens": 0, "silicons_with_under_four_anions": 1, "quench_ps": 13.8, "structure_from_learned_potential": {"lattice_angstrom": [[10.97, 0.0, 0.0], [-5.485, 9.5, 0.0], [0.0, 0.0, 28.513]], "sites_fractional": [["W", 0.143, 0.6373, 0.0491], ["S", 0.8098, 0.305, 0.994], ["S", 0.8082, 0.3029, 0.1029], ["W", 0.3097, 0.9704, 0.049], ["S", 0.9761, 0.6377, 0.9945], ["S", 0.9756, 0.6361, 0.1041], ["W", 0.1425, 0.1384, 0.0494], ["S", 0.8097, 0.804, 0.9943], ["S", 0.8079, 0.8041, 0.104], ["W", 0.3095, 0.4708, 0.0489], ["S", 0.9765, 0.1376, 0.9941], ["S", 0.9755, 0.1381, 0.1036], ["W", 0.4754, 0.8036, 0.0486], ["S", 0.1428, 0.4709, 0.994], ["S", 0.1423, 0.4703, 0.1036], ["W", 0.4758, 0.3037, 0.0487], ["S", 0.1402, 0.9693, 0.996], ["S", 0.1433, 0.9715, 0.104], ["W", 0.6424, 0.6375, 0.0488], ["S", 0.3088, 0.3032, 0.9941], ["S", 0.3102, 0.3045, 0.1038], ["W", 0.8092, 0.9705, 0.0488], ["S", 0.4758, 0.6372, 0.9939], ["S", 0.476, 0.6378, 0.1036], ["W", 0.642, 0.1373, 0.0484], ["S", 0.3089, 0.8043, 0.994], ["S", 0.3099, 0.8048, 0.1037], ["W", 0.8093, 0.4707, 0.0488], ["S", 0.4754, 0.1372, 0.9937], ["S", 0.4757, 0.137, 0.103], ["W", 0.974, 0.8025, 0.0498], ["S", 0.6429, 0.4706, 0.9939], ["S", 0.6424, 0.4701, 0.1034], ["W", 0.9762, 0.3043, 0.0486], ["S", 0.6424, 0.9704, 0.9941], ["S", 0.6421, 0.9716, 0.1033], ["Si", 0.6612, 0.1715, 0.6639], ["Si", 0.1063, 0.9478, 0.6429], ["O", 0.9696, 0.0099, 0.7687], ["Dy", 0.0582, 0.3869, 0.5521], ["O", 0.2735, 0.0672, 0.9013], ["O", 0.995, 0.8731, 0.4041], ["O", 0.3515, 0.296, 0.5025], ["Si", 0.0798, 0.7683, 0.7962], ["O", 0.9953, 0.9357, 0.6844], ["Si", 0.4705, 0.0017, 0.4875], ["O", 0.8336, 0.2665, 0.5154], ["Si", 0.5108, 0.8461, 0.6321], ["Si", 0.9058, 0.2167, 0.4704], ["Dy", 0.9029, 0.9383, 0.5425], ["O", 0.479, 0.3871, 0.8292], ["Si", 0.5405, 0.6946, 0.5428], ["O", 0.7567, 0.4054, 0.4342], ["O", 0.0008, 0.3912, 0.7119], ["O", 0.0594, 0.5616, 0.6379], ["O", 0.3572, 0.2863, 0.7489], ["O", 0.6679, 0.2202, 0.3617], ["O", 0.7836, 0.5117, 0.2725], ["O", 0.4386, 0.705, 0.5016], ["Si", 0.4817, 0.3922, 0.5381], ["Si", 0.4443, 0.1937, 0.2431], ["O", 0.9988, 0.6111, 0.817], ["O", 0.7367, 0.6342, 0.4341], ["O", 0.1196, 0.1289, 0.8443], ["O", 0.3368, 0.1096, 0.8144], ["O", 0.2397, 0.4324, 0.4057], ["O", 0.3988, 0.5394, 0.2955], ["Si", 0.6866, 0.2109, 0.7718], ["O", 0.7432, 0.8011, 0.7345], ["O", 0.6443, 0.6664, 0.854], ["O", 0.8381, 0.6599, 0.3491], ["Si", 0.0809, 0.0304, 0.4291], ["O", 0.6281, 0.4554, 0.507], ["O", 0.3037, 0.0614, 0.221], ["Si", 0.7966, 0.3281, 0.3942], ["Si", 0.834, 0.7518, 0.3925], ["O", 0.9219, 0.4488, 0.3631], ["O", 0.5514, 0.2502, 0.1993], ["O", 0.4664, 0.2914, 0.5815], ["O", 0.2577, 0.0991, 0.6407], ["Si", 0.4361, 0.2591, 0.7911], ["Si", 0.3853, 0.408, 0.7113], ["O", 0.534, 0.2045, 0.6573], ["Si", 0.5724, 0.7283, 0.7259], ["O", 0.7929, 0.0468, 0.4833], ["Si", 0.7268, 0.5924, 0.3059], ["O", 0.8659, 0.0865, 0.8387], ["O", 0.6932, 0.1613, 0.7191], ["O", 0.6203, 0.9922, 0.3109], ["O", 0.0546, 0.3299, 0.6225], ["O", 0.5612, 0.7947, 0.5864], ["O", 0.3428, 0.7826, 0.6228], ["Si", 0.7424, 0.099, 0.534], ["O", 0.0197, 0.4944, 0.2788], ["O", 0.8271, 0.0717, 0.573], ["O", 0.5004, 0.146, 0.2883], ["O", 0.2387, 0.4062, 0.709], ["O", 0.928, 0.4137, 0.8802], ["O", 0.5747, 0.2653, 0.7713], ["O", 0.2914, 0.294, 0.3419], ["O", 0.4744, 0.5298, 0.5564], ["O", 0.8098, 0.3028, 0.6438], ["O", 0.8293, 0.3449, 0.7923], ["O", 0.6022, 0.0161, 0.6398], ["Si", 0.4175, 0.3991, 0.3075], ["Si", 0.0537, 0.4694, 0.3322], ["O", 0.1767, 0.5994, 0.5338], ["O", 0.4545, 0.6965, 0.3891], ["O", 0.7718, 0.2594, 0.2772], ["Si", 0.6386, 0.1461, 0.3097], ["O", 0.2375, 0.6517, 0.4429], ["Si", 0.8577, 0.4205, 0.2593], ["Si", 0.9823, 0.3928, 0.6553], ["Si", 0.0036, 0.1256, 0.8084], ["O", 0.2365, 0.7984, 0.7805], ["Si", 0.196, 0.7139, 0.6532], ["O", 0.9771, 0.7774, 0.7562], ["Dy", 0.6211, 0.8302, 0.4456], ["O", 0.7008, 0.7101, 0.2831], ["O", 0.2058, 0.5446, 0.7774], ["O", 0.7417, 0.829, 0.3823], ["O", 0.3207, 0.8656, 0.5029], ["Si", 0.1246, 0.4023, 0.7459], ["Si", 0.6568, 0.467, 0.4502], ["O", 0.253, 0.1065, 0.4288], ["O", 0.4226, 0.3683, 0.6614], ["O", 0.5746, 0.4721, 0.3289], ["O", 0.8674, 0.2466, 0.4197], ["Si", 0.2969, 0.7038, 0.7568], ["Si", 0.4152, 0.234, 0.635], ["Si", 0.2843, 0.7035, 0.4966], ["O", 0.0721, 0.3307, 0.3341], ["O", 0.064, 0.2753, 0.7828], ["O", 0.5015, 0.3597, 0.4276], ["Si", 0.3856, 0.2227, 0.4581], ["O", 0.0264, 0.9193, 0.5942], ["O", 0.103, 0.8797, 0.8372], ["Si", 0.7042, 0.0389, 0.851], ["O", 0.4671, 0.7588, 0.76], ["Si", 0.9178, 0.8771, 0.7346], ["O", 0.0628, 0.146, 0.3965], ["O", 0.1467, 0.8282, 0.6559], ["O", 0.6893, 0.7682, 0.5153], ["O", 0.8568, 0.4112, 0.2022], ["O", 0.7096, 0.142, 0.894], ["O", 0.5764, 0.0363, 0.5336], ["O", 0.6392, 0.0778, 0.8059], ["O", 0.5134, 0.5592, 0.7287], ["Si", 0.6243, 0.5217, 0.8439], ["Si", 0.2043, 0.044, 0.8499], ["Dy", 0.5877, 0.7858, 0.3234], ["O", 0.5333, 0.9614, 0.4437], ["O", 0.4069, 0.3138, 0.2603], ["O", 0.6108, 0.8809, 0.8685], ["Si", 0.8774, 0.4605, 0.8342], ["O", 0.7422, 0.4795, 0.8484], ["Si", 0.1645, 0.2957, 0.3712], ["O", 0.5472, 0.773, 0.6747], ["O", 0.2507, 0.6903, 0.7027], ["O", 0.0213, 0.0038, 0.4808], ["O", 0.2002, 0.6019, 0.3511], ["O", 0.4623, 0.1421, 0.4797], ["Si", 0.2871, 0.5981, 0.3979], ["O", 0.0618, 0.2826, 0.4879], ["H", 0.2229, 0.0157, 0.241], ["H", 0.3061, 0.5177, 0.2857], ["H", 0.6526, 0.3086, 0.2007], ["H", 0.9012, 0.4973, 0.1844], ["H", 0.677, 0.0925, 0.9235], ["H", 0.2107, 0.0235, 0.9275], ["H", 0.6227, 0.7993, 0.8606], ["H", 0.8624, 0.3186, 0.8912]]}, "structure_after_r2scan": {"lattice_angstrom": [[10.97, 0.0, 0.0], [-5.485, 9.5, 0.0], [0.0, 0.0, 28.513]], "sites_fractional": [["W", 0.1105, 0.591, 0.0509], ["S", 0.7774, 0.2589, 0.9964], ["S", 0.7759, 0.2566, 0.1059], ["W", 0.2773, 0.9243, 0.0508], ["S", 0.9432, 0.5911, 0.9961], ["S", 0.9439, 0.5914, 0.1059], ["W", 0.1103, 0.0919, 0.0512], ["S", 0.7767, 0.7579, 0.9959], ["S", 0.776, 0.7577, 0.1062], ["W", 0.2768, 0.4245, 0.0511], ["S", 0.9436, 0.0915, 0.9959], ["S", 0.9434, 0.0913, 0.1062], ["W", 0.4435, 0.7577, 0.0508], ["S", 0.1103, 0.4244, 0.9959], ["S", 0.1102, 0.4245, 0.1062], ["W", 0.4434, 0.2574, 0.051], ["S", 0.1085, 0.9234, 0.9969], ["S", 0.1105, 0.9246, 0.1061], ["W", 0.6101, 0.5913, 0.0509], ["S", 0.2768, 0.2581, 0.9961], ["S", 0.2773, 0.258, 0.1062], ["W", 0.7771, 0.9246, 0.051], ["S", 0.4432, 0.5908, 0.9958], ["S", 0.4436, 0.5914, 0.106], ["W", 0.6098, 0.0909, 0.0509], ["S", 0.2767, 0.7574, 0.9957], ["S", 0.2773, 0.758, 0.1059], ["W", 0.7764, 0.4244, 0.0512], ["S", 0.4439, 0.0913, 0.9957], ["S", 0.4427, 0.0901, 0.1058], ["W", 0.9423, 0.7573, 0.0513], ["S", 0.6102, 0.4244, 0.9959], ["S", 0.6096, 0.4246, 0.106], ["W", 0.9436, 0.2579, 0.0511], ["S", 0.6107, 0.9245, 0.9959], ["S", 0.61, 0.9244, 0.106], ["Si", 0.6738, 0.1855, 0.6627], ["Si", 0.1161, 0.9628, 0.6423], ["O", 0.9767, 0.0242, 0.7683], ["Dy", 0.0563, 0.4039, 0.5535], ["O", 0.2621, 0.0679, 0.9049], ["O", 0.0037, 0.8856, 0.4031], ["O", 0.361, 0.3092, 0.5014], ["Si", 0.0893, 0.7826, 0.795], ["O", 0.0082, 0.9526, 0.6844], ["Si", 0.4771, 0.0126, 0.486], ["O", 0.8367, 0.2798, 0.5148], ["Si", 0.5205, 0.859, 0.6315], ["Si", 0.9148, 0.2312, 0.4712], ["Dy", 0.9111, 0.9565, 0.5421], ["O", 0.4978, 0.4108, 0.8292], ["Si", 0.5498, 0.7092, 0.5416], ["O", 0.7689, 0.4211, 0.4343], ["O", 0.0124, 0.4061, 0.7114], ["O", 0.0714, 0.5724, 0.6357], ["O", 0.3659, 0.2994, 0.7512], ["O", 0.6778, 0.2322, 0.3636], ["O", 0.7914, 0.522, 0.2722], ["O", 0.4481, 0.7191, 0.5003], ["Si", 0.49, 0.4058, 0.5372], ["Si", 0.4484, 0.1949, 0.2449], ["O", 0.0086, 0.6251, 0.8154], ["O", 0.7447, 0.6473, 0.4337], ["O", 0.128, 0.143, 0.8437], ["O", 0.3528, 0.1314, 0.8201], ["O", 0.2483, 0.4425, 0.4046], ["O", 0.4088, 0.5486, 0.2938], ["Si", 0.6962, 0.2254, 0.7711], ["O", 0.753, 0.816, 0.7325], ["O", 0.6769, 0.6921, 0.8489], ["O", 0.8467, 0.6697, 0.3491], ["Si", 0.0883, 0.043, 0.4279], ["O", 0.6368, 0.4675, 0.5064], ["O", 0.3018, 0.063, 0.2266], ["Si", 0.8089, 0.3429, 0.3944], ["Si", 0.8429, 0.7635, 0.3918], ["O", 0.9329, 0.462, 0.3626], ["O", 0.5515, 0.2357, 0.2003], ["O", 0.4737, 0.3067, 0.5812], ["O", 0.2698, 0.1112, 0.6408], ["Si", 0.4484, 0.2766, 0.7935], ["Si", 0.3953, 0.4194, 0.7127], ["O", 0.5474, 0.2187, 0.6546], ["Si", 0.5816, 0.7409, 0.725], ["O", 0.8005, 0.0612, 0.4835], ["Si", 0.7355, 0.6026, 0.3057], ["O", 0.8744, 0.1024, 0.8385], ["O", 0.705, 0.18, 0.7179], ["O", 0.631, 0.0038, 0.3129], ["O", 0.0679, 0.3414, 0.6224], ["O", 0.569, 0.8087, 0.5851], ["O", 0.353, 0.7987, 0.6223], ["Si", 0.7467, 0.1126, 0.5335], ["O", 0.0267, 0.5052, 0.2778], ["O", 0.8318, 0.087, 0.5728], ["O", 0.5074, 0.1547, 0.2912], ["O", 0.2492, 0.4186, 0.7091], ["O", 0.949, 0.428, 0.8782], ["O", 0.5829, 0.278, 0.7716], ["O", 0.2997, 0.3039, 0.3404], ["O", 0.4846, 0.5447, 0.5551], ["O", 0.8232, 0.3152, 0.6422], ["O", 0.8391, 0.3584, 0.7916], ["O", 0.6141, 0.0285, 0.6398], ["Si", 0.4277, 0.4088, 0.3064], ["Si", 0.0632, 0.4813, 0.3309], ["O", 0.186, 0.6128, 0.533], ["O", 0.4643, 0.7062, 0.3888], ["O", 0.7795, 0.2701, 0.2791], ["Si", 0.6472, 0.157, 0.3116], ["O", 0.2459, 0.662, 0.4416], ["Si", 0.8636, 0.4288, 0.2591], ["Si", 0.9952, 0.4046, 0.6551], ["Si", 0.0115, 0.1398, 0.8082], ["O", 0.2464, 0.8139, 0.779], ["Si", 0.2048, 0.727, 0.6518], ["O", 0.9863, 0.7918, 0.7551], ["Dy", 0.6321, 0.8434, 0.4445], ["O", 0.7113, 0.7218, 0.2833], ["O", 0.2165, 0.5597, 0.7766], ["O", 0.7503, 0.8401, 0.381], ["O", 0.3267, 0.877, 0.5007], ["Si", 0.1354, 0.4164, 0.7458], ["Si", 0.6662, 0.48, 0.4495], ["O", 0.2604, 0.1191, 0.4286], ["O", 0.4338, 0.3787, 0.663], ["O", 0.5832, 0.4834, 0.3292], ["O", 0.8818, 0.2634, 0.4201], ["Si", 0.3062, 0.7184, 0.7556], ["Si", 0.4259, 0.2473, 0.6347], ["Si", 0.2927, 0.7153, 0.4952], ["O", 0.0798, 0.3417, 0.3328], ["O", 0.0727, 0.2897, 0.7827], ["O", 0.5114, 0.3723, 0.4267], ["Si", 0.3948, 0.2356, 0.4571], ["O", 0.0367, 0.9402, 0.5937], ["O", 0.1133, 0.8952, 0.8355], ["Si", 0.7111, 0.0508, 0.8493], ["O", 0.4762, 0.7734, 0.7581], ["Si", 0.9273, 0.8922, 0.7341], ["O", 0.0711, 0.1579, 0.3949], ["O", 0.1505, 0.8376, 0.6535], ["O", 0.6991, 0.7834, 0.5143], ["O", 0.8565, 0.4106, 0.2025], ["O", 0.7164, 0.1554, 0.8916], ["O", 0.5806, 0.0471, 0.5328], ["O", 0.6485, 0.0882, 0.8031], ["O", 0.5235, 0.5723, 0.7287], ["Si", 0.6467, 0.542, 0.8428], ["Si", 0.2107, 0.0572, 0.8514], ["Dy", 0.5954, 0.7955, 0.3225], ["O", 0.5421, 0.9724, 0.4428], ["O", 0.4213, 0.3245, 0.2595], ["O", 0.6162, 0.8912, 0.865], ["Si", 0.8912, 0.4737, 0.8337], ["O", 0.7557, 0.4893, 0.85], ["Si", 0.1732, 0.3073, 0.3695], ["O", 0.5543, 0.7813, 0.6731], ["O", 0.2566, 0.7027, 0.7017], ["O", 0.0249, 0.0177, 0.4791], ["O", 0.2103, 0.6129, 0.35], ["O", 0.4712, 0.1545, 0.4784], ["Si", 0.2962, 0.6085, 0.3968], ["O", 0.0686, 0.2975, 0.4911], ["H", 0.2179, 0.0359, 0.2443], ["H", 0.3245, 0.5287, 0.2771], ["H", 0.653, 0.2925, 0.2008], ["H", 0.8898, 0.493, 0.1829], ["H", 0.6437, 0.1175, 0.915], ["H", 0.1948, 0.0023, 0.9271], ["H", 0.6383, 0.816, 0.8583], ["H", 0.8842, 0.3347, 0.8904]]}, "definitions": "The barrier for holes is the channel's valence edge less the insulator's, and that for electrons is the insulator's conduction edge less the channel's. By our own rule, the glass's valence edge passes over one filled level for every 20 anions, which in oxides usually puts it 0.2 to 0.7 eV under the highest, and with nitrogen can put it further. Its conduction edge passes over up to as many empty levels that are spread over fewer than ten atoms.", "run_times": ["r²SCAN and HSE06 on the channel in our DFT code, 2 runs (3 to 12 atoms): 22 to 28 s each on 16 vCPUs (AMD EPYC, Intel Xeon).", "melt, quench and vibrations of the glass with PET-MAD, 6 runs (115 atoms): 2,038 to 2,723 s each on 4 vCPUs (AMD EPYC).", "r²SCAN relaxation of the glass in our DFT code, 6 runs (115 atoms): 139 to 423 s each on 16 vCPUs (AMD EPYC, Intel Xeon).", "levels of the glass in our DFT code, once with HSE06 and twice with dielectric-dependent PBE0, 6 runs (115 atoms): 228 to 382 s each on 16 vCPUs (AMD EPYC, Intel Xeon).", "melt and quench of the film with PET-MAD, 16 runs (136 atoms): 993 to 2,637 s each on 4 vCPUs (AMD EPYC, Intel Xeon).", "relaxation of the sheet on the film with PET-MAD and D3, 16 runs (172 atoms): 380 to 764 s each on 4 vCPUs (AMD EPYC, Intel Xeon).", "r²SCAN+rVV10 relaxation of the stack in our DFT code, 16 runs (172 atoms): 60 to 128 s each on 16 vCPUs (AMD EPYC, Intel Xeon)."]}